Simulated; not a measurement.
{"formula": "FeP2O6", "space_group": "C2/c", "property": "a calculation that gave no result", "of": {"calculation": "magnetocrystalline anisotropy", "settings": {"functional": "r2SCAN", "self-consistent": false}}, "method": {"name": "magnetocrystalline anisotropy, for the crystal as relaxed in r²SCAN+U (U = 2.5 eV on Fe)", "program": "dft"}, "notes": ["The remaining notes are on the crystal's structure and ground state.", "In our tests on oxides, the gap in r²SCAN with a U missed measured ones by 0.5 eV on average, and was about as often too wide as too narrow.", "r²SCAN+U can choose the wrong magnetic order, or give one to a crystal that really has none."], "structure": {"cell": {"a": 11.972, "b": 8.397, "c": 9.97, "beta": 118.84}, "sites": [["Fe", "4c", 0.25, 0.25, 0], ["Fe", "4e", 0, 0.5501, 0.25], ["P", "8f", 0.0108, 0.2352, 0.4779], ["P", "8f", 0.1942, 0.0056, 0.6974], ["O", "8f", 0.0371, 0.3744, 0.4083], ["O", "8f", 0.0452, 0.2591, 0.9166], ["O", "8f", 0.0777, 0.113, 0.1548], ["O", "8f", 0.1401, 0.1362, 0.5644], ["O", "8f", 0.2029, 0.4197, 0.8187], ["O", "8f", 0.2273, 0.077, 0.8471]], "relaxed_in": "r²SCAN+U (U = 2.5 eV on Fe)", "starting_structure": "a measured one from the Crystallography Open Database"}, "ground_state": {"method": "r²SCAN+U", "program": "dft", "energy_above_hull_meV_per_atom": 0, "magnetic_order": "antiferromagnetic"}, "notes_on_the_results": {"notes": ["The anisotropy is not settled, since the spins' response to spin–orbit coupling comes out unstable. An unstable response may be the method's fault, or the calculated collinear order may be no minimum."]}, "run_times": {"this_calculation": ["r²SCAN single point with force-theorem magnetic anisotropy, stopped by an error, 3 runs (72 atoms, 18 k-points, spin-polarised): 3.1 to 15 min each on 16 vCPUs (AMD EPYC), summing to 31 min."]}}